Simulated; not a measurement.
{"property": "binding energies and charge levels of a defect pair", "host": "hexagonal La₂O₃", "formula": "La2O3", "space_group": "P-3m1", "defect": "an interstitial H next to an interstitial H", "symbol": "H_i–H_i", "method": "The defects' values and the gaps are calculated by DFT, and not measured. The main ones are the hybrid HSE06's, with PBE0's and r²SCAN's beside them where those were obtained. The program is the DFT code, a plane-wave PAW code, at 420 eV, with one mean-value k-point in each supercell. In every functional the cell is held at r²SCAN's lattice, and the host's sites and the distances between them are r²SCAN's. At each charge r²SCAN relaxed many starts in the small cell (sites, bonds made or broken, spins and random moves), and the best of those in the main cell. HSE06 then relaxed the best few at the charges that might be stable, with further starts where a carrier might settle on one atom. PBE0, whose gap is wider, relaxed HSE06's lowest states again. Charged cells have Kumagai and Oba's correction (Phys. Rev. B 89, 195205), by our own code, with the static permittivity. Band edges are the perfect crystal's in the same functional, a hybrid's from a coarse mesh plus r²SCAN's change to a fine one, and they aren't shifted to the measured gap. As a check of the size, r²SCAN's lowest structures were relaxed again in the large cell. There is no spin–orbit coupling, dispersion term or vibrational energy. Each run's spin is collinear and fixed. Open shells with no net spin were tried only on dangling bonds in a covalent crystal, or where some moments had turned over by themselves. Holes on separate anions were mostly tried only with parallel spins, so their net spin is undecided.", "known_error": "Against 60 measured levels of pairs, most of them in Si and none a deep one in an oxide, this method's HSE06 missed by 0.09 eV on average and by at most 0.42, so close levels or spins may be in the wrong order, and 14 of the 60 came out metastable or at or beyond a band's edge. Against 18 measured binding energies HSE06 missed by 0.21 eV on average and by at most 0.74, nearly always binding too strongly. Other functionals' values weren't checked against measurements. Levels in wide-gap oxides and nitrides are probably less sure, since they move with the share of exact exchange. The large cell moved about 95% of r²SCAN's levels and bindings by 0.09 eV or less, though it tends to move a layered host's further. Searching 61 defects again, with three times the random moves, found a lower state in HSE06 for 5 of them, by 0.2 to 0.5 eV, and at 7 of 183 stable charges.", "definitions": "The two parts are nearest neighbours of their kinds of site, and an interstitial lies beside its partner or on an atom beside it. A binding energy is the separate parts' energy less the pair's, so it's positive where they attract. At a fixed charge the parts share it in the cheapest way that their counted states allow, which may leave a hole (h⁺) or an electron (e⁻) to the crystal. At a given Fermi level each has its own stable charge, and electrons come and go at that level. A neutral defect is the lowest of its neutral state and its charged ones with their carriers given to the crystal, at the band's edge or self-trapped. Each charge has the lowest sites, shape and spin that were found for it, so a level may join states on unlike sites. Levels are thermodynamic. Stable charges, structures and unlabelled values are HSE06's. A level at or just beyond an edge is of a localised state, and may lie inside the real gap, above all where HSE06's is too narrow. Another functional's values are for the same charges, from its own valence band, and may lie outside its own gap. They're left out where no such state was obtained in it, or its lowest isn't counted. A state isn't counted if a carrier has over 30% of its weight spread on the far half of the atoms, so shallow, hydrogen-like levels are missing, and such a donor or acceptor shows as charged across the gap. Nor is one in which the host breaks down at an extreme charge, by joining its anions with more holes than the parts bring or by further atoms leaving their sites, though most that have a milder charge's shape do count, as do most pairs with v_O at +2. Such states weren't searched in full. A state's energy is its cell's less the perfect cell's, with its electrons exchanged at the valence band's top and no reservoir for its atoms. Its nearest atoms are in Å from its middle. An atom's moment is the spin in its share of the cell, which can be a neighbour's dangling bond's. A small v is a vacancy.", "notes_with_values_in_HSE06_unless_they_name_another_method": ["Some of these results are doubtful; see the notes after them."], "band_gap_eV": {"HSE06": 5.31, "PBE0": 6.05, "r2SCAN": 4.23}, "binding_energies": {"at_fixed_charge": [{"reaction": "H_i(+1) + H_i(+1) → H_i–H_i(+2)", "binding_eV": {"HSE06": 0.19, "PBE0": 0.18, "r2SCAN": 0.12, "r2SCAN_in_the_large_cell": 0.15}}, {"reaction": "H_i(-1) + H_i(+1) → H_i–H_i(0)", "binding_eV": {"HSE06": 0.5, "PBE0": 0.52, "r2SCAN": 0.7, "r2SCAN_in_the_large_cell": 0.7}}, {"reaction": "H_i(-1) + H_i(-1) → H_i–H_i(-2)", "binding_eV": {"HSE06": -0.11, "PBE0": -0.12, "r2SCAN": -0.1, "r2SCAN_in_the_large_cell": -0.13}}], "by_fermi_level_in_HSE06": [{"fermi_level": "the host's own trapped hole's", "reaction": "H_i(+1) + H_i(+1) → H_i–H_i(+2)", "binding_eV": {"HSE06": 0.19}}, {"fermi_level": "mid-gap", "reaction": "H_i(+1) + H_i(+1) → H_i–H_i(+2)", "binding_eV": {"HSE06": 0.19}}, {"fermi_level": "the conduction band's bottom", "reaction": "H_i(-1) + H_i(-1) → H_i–H_i(-2)", "binding_eV": {"HSE06": -0.11}}], "between_neutral_defects_in_HSE06": {"binding_eV": {"HSE06": 3.73}, "with_their_carriers_in_the_crystal": []}}, "stable_charges_in_HSE06": [2, 0, -2], "charge_transition_levels": [{"transition": "(+2/0)", "above_valence_band_eV": {"HSE06": 3.18, "PBE0": 3.55, "r2SCAN": 2.26, "r2SCAN_in_the_large_cell": 2.28}, "below_conduction_band_in_HSE06_eV": 2.12}, {"transition": "(0/-2)", "above_valence_band_eV": {"HSE06": 3.65, "PBE0": 4.04, "r2SCAN": 2.95, "r2SCAN_in_the_large_cell": 2.97}, "below_conduction_band_in_HSE06_eV": 1.66}], "levels_of_metastable_charges_between": [{"transition": "(-1/-2)", "above_valence_band_eV": {"HSE06": 1.83, "r2SCAN": 1.67}, "below_conduction_band_in_HSE06_eV": 3.48}], "parts_alone": {"H_i": {"stable_charges_in_HSE06": [1, -1], "charge_transition_levels": [{"transition": "(+1/-1)", "above_valence_band_eV": {"HSE06": 3.34, "PBE0": 3.72, "r2SCAN": 2.55, "r2SCAN_in_the_large_cell": 2.55}, "below_conduction_band_in_HSE06_eV": 1.97}], "levels_of_metastable_charges_between": [{"transition": "(+1/0)", "above_valence_band_eV": {"HSE06": 4.95, "r2SCAN": 3.93}, "below_conduction_band_in_HSE06_eV": 0.35}, {"transition": "(0/-1)", "above_valence_band_eV": {"HSE06": 1.73, "r2SCAN": 1.16}, "below_conduction_band_in_HSE06_eV": 3.58}]}}, "states": [{"method": "HSE06", "charge": 2, "stable_for_fermi_levels_eV": [0.0, 3.18], "net_spin_μB": 0, "structure": "One O lies between the sites, with 2 H at 1.69 to 1.70 Å, 4 La at 2.40 to 2.69 Å and 3 O at 2.67 to 2.96 Å. One H lies between the sites, with 1 O at 0.98 Å. One H lies between the sites, with 1 O at 0.98 Å. A 4-fold site of O is empty, 1.14 Å from the O, 2.46 Å from the H and 2.46 Å from the H.", "energy_eV": {"HSE06": -37.239}, "of_which_Kumagai_Oba_correction_eV": 0.319, "nearest_atoms": ["O 0.24 0.14 -0.07", "H -1.04 1.01 0.63", "H 0.35 -1.41 0.62", "O -1.75 1.52 1.07", "O 0.44 -2.27 1.07", "La -1.78 -1.03 -0.61", "La 0.54 2.62 -0.49", "La 2.55 -0.84 -0.49", "La 0.51 0.27 2.60", "La 0.43 0.24 -3.86", "O 0.48 2.37 -2.84", "O 2.29 -0.77 -2.83", "O -1.49 -0.86 -2.94", "O 2.64 1.51 1.00", "O -1.49 -0.86 3.11", "O 2.38 -3.10 -1.17", "La 0.45 -4.37 -0.57", "O -1.53 -3.21 -1.22", "La -3.56 2.57 -0.57", "O -1.50 3.61 -1.17", "O -3.55 0.28 -1.23", "La -3.54 0.25 2.55", "La -1.56 -3.19 2.54", "O 0.44 2.50 3.13", "O 2.42 -0.89 3.13", "La -1.53 3.70 2.55"], "next_state_found": {"method": "HSE06", "higher_by_eV": {"HSE06": 0.28}, "net_spin_μB": 0, "structure": "One H lies between the sites, with 1 O at 0.97 Å. One H lies between the sites, with 1 O at 0.97 Å. Those two atoms are 3.95 Å apart."}}, {"method": "HSE06", "charge": 0, "stable_for_fermi_levels_eV": [3.18, 3.65], "net_spin_μB": 0, "structure": "One H lies between the sites, with 1 H at 0.75 Å and 3 O at 2.08 to 2.39 Å. One H lies between the sites, with 1 H at 0.75 Å and 3 O at 2.08 to 2.39 Å. Those two atoms are 0.75 Å apart.", "energy_eV": {"HSE06": -30.872}, "of_which_Kumagai_Oba_correction_eV": 0, "nearest_atoms": ["H 0.31 0.18 -0.10", "H -0.31 -0.18 0.10", "O -1.98 -1.14 0.89", "O 1.98 1.14 -0.89", "O 0.00 2.33 0.91", "O 0.00 -2.33 -0.91", "O 2.01 -1.16 0.91", "O -2.01 1.17 -0.91", "La 1.98 1.14 1.56", "La -1.98 -1.14 -1.57", "La 0.01 -2.29 1.54", "La -1.98 1.16 1.54", "La -0.01 2.29 -1.54", "La 1.98 -1.16 -1.54", "O 0.01 0.01 3.06", "O -0.01 -0.01 -3.06"], "next_state_found": {"method": "HSE06", "higher_by_eV": {"HSE06": 0.24}, "net_spin_μB": 0, "structure": "One H lies between the sites, with 6 La at 2.50 to 2.81 Å and 6 O at 2.54 to 2.67 Å. One H lies between the sites, with 1 O at 0.97 Å. Those two atoms are 4.09 Å apart."}}, {"method": "HSE06", "charge": -1, "stable_for_fermi_levels_eV": null, "net_spin_μB": 1, "structure": "One H lies between the sites, with 6 O at 2.55 to 2.56 Å and 6 La at 2.63 to 2.67 Å. One H lies between the sites, with 6 O at 2.46 to 2.47 Å and 6 La at 2.71 to 2.77 Å. Those two atoms are 3.96 Å apart. Its largest moments, in μB, are 0.65 on H.", "energy_eV": {"HSE06": -25.402}, "of_which_Kumagai_Oba_correction_eV": 0.024}, {"method": "HSE06", "charge": -2, "stable_for_fermi_levels_eV": [3.65, 5.31], "net_spin_μB": 0, "structure": "One H lies between the sites, with 6 O at 2.55 to 2.57 Å and 6 La at 2.63 to 2.70 Å. One H lies between the sites, with 6 O at 2.55 to 2.58 Å and 6 La at 2.63 to 2.69 Å. Those two atoms are 3.93 Å apart.", "energy_eV": {"HSE06": -23.573}, "of_which_Kumagai_Oba_correction_eV": 0.148, "nearest_atoms": ["H 1.96 0.01 0.00", "H -1.96 -0.01 0.00", "O -0.01 1.29 -0.99", "O 0.00 -1.29 0.99", "O 1.95 2.37 0.95", "O -1.95 -2.38 -0.94", "O -1.96 2.37 0.95", "O 4.05 1.18 -0.92", "O 1.95 -2.38 -0.94", "O 4.04 -1.20 0.93", "O -4.05 1.18 -0.92", "O -4.05 -1.20 0.93", "La 3.84 1.08 1.49", "La 3.84 -1.09 -1.49", "La -3.85 -1.09 -1.49", "La 0.00 -1.05 -1.42", "La -0.01 1.05 1.42", "La -3.85 1.08 1.49", "La 2.02 2.23 -1.49", "La -2.03 2.23 -1.49", "La -2.03 -2.24 1.50", "La 2.02 -2.24 1.50", "O 1.99 0.01 -3.03", "O -2.01 0.01 -3.03", "O -2.01 -0.02 3.04", "O 1.99 -0.03 3.04"]}], "search": {"charges_tried": [-8, -7, -6, -5, -4, -3, -2, -1, 0, 1, 2], "r2SCAN_relaxations_in_the_small_cell": 425, "r2SCAN_relaxations_in_the_main_cell": 46, "HSE06_relaxations": 14}, "host_crystal": {"lattice": "relaxed in r²SCAN", "primitive_cell_Å": ["3.9357 0.0000 0.0000", "-1.9679 3.4085 0.0000", "0.0000 0.0000 6.1240"], "atoms_Å": ["La 0.0000 2.2723 1.5072", "La 1.9679 1.1362 4.6168", "O 0.0000 0.0000 0.0000", "O 0.0000 2.2723 3.9570", "O 1.9679 1.1362 2.1670"], "static_permittivity_in_r2SCAN_xx_yy_zz": [25.8, 25.8, 26.6], "supercells": {"small": {"atoms": 70, "nearest_image_Å": 10.4}, "main": {"atoms": 120, "nearest_image_Å": 13.6, "matrix": [[2, 4, 0], [2, -2, 0], [-1, -2, -2]], "k_point": [0.397, -0.188, -0.208]}, "large": {"atoms": 240, "nearest_image_Å": 17}}}, "notes_on_the_results": {"notes_with_values_in_HSE06_unless_they_name_another_method": ["As the cell gives it, H_i–H_i would also take the charge -3 and -5 within 0.5 eV of the conduction band. That isn't counted, as those electrons may be the host's own, and so may those of any level as near to that band.", "H_i–H_i(-6) has a state in which atoms of the host have left their sites to take the further electrons, which isn't counted. It would lie under the more positive charges for a Fermi level above 5.22 eV.", "H_i–H_i(-4) has a state in which atoms of the host have left their sites to take the further electrons, which isn't counted. It would lie under the more positive charges for a Fermi level above 5.09 eV.", "As the cell gives it, H_i would also take the charge -3 within 0.5 eV of the conduction band. That isn't counted, as those electrons may be the host's own, and so may those of any level as near to that band.", "H_i(-5) has a state in which atoms of the host have left their sites to take the further electrons, which isn't counted. It would lie under the more positive charges for a Fermi level above 5.16 eV.", "H_i(-4) has a state in which atoms of the host have left their sites to take the further electrons, which isn't counted. It would lie under the more positive charges for a Fermi level above 5.14 eV.", "In HSE06 the host traps a hole by itself, 0.28 eV from the band's edge, so a further one that a defect holds no more than 0.05 eV deeper isn't counted."]}, "run_times": ["search of many r²SCAN relaxations, four at a time, in the small cell, 13 runs (71 to 72 atoms): 520 to 2,039 s each on 16 vCPUs (AMD EPYC, Intel Xeon).", "r²SCAN relaxation, in the main cell, 47 runs: 55 to 431 s each on 8 vCPUs (AMD EPYC).", "HSE06 band edges, in the primitive cell (5 atoms): 10 s on 32 vCPUs (AMD EPYC).", "r²SCAN band edges, in the primitive cell, 2 runs (5 atoms): 4 to 11 s each on 32 vCPUs (AMD EPYC).", "HSE06 relaxation, in the main cell, 15 runs: 6 to 22 s each on one H100.", "r²SCAN relaxation, in the large cell, 8 runs: 5 to 16 s each on one H100.", "PBE0 relaxation, in the main cell, 8 runs: 5 to 8 s each on one H100.", "PBE0 band edges, in the primitive cell (5 atoms): 8 s on 32 vCPUs (AMD EPYC)."]}